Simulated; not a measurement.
{"formula": "Pb3Sb8S15", "space_group": "C2/c", "property": "Mössbauer parameters", "of": {"nucleus": "121Sb"}, "method": {"name": "r²SCAN+rVV10", "program": "dft", "known_error": "In our tests its isomer shifts missed 16 measured ones by 0.5 mm/s on average, and its quadrupole couplings missed 83 measured ones of various elements, three of them Sb's, by 10% in the median."}, "notes": ["The parameters are for atoms at rest. Velocities are for the γ ray of 37.13 keV. The coupling is eQVzz, for the ground level's tabulated quadrupole moment Q of −543 mb (Stone, IAEA, INDC(NDS)-0833, 2021). A site's number counts its element's sites in the structure's order.", "The isomer shift is against InSb, from the density at the nucleus by a straight line that is fitted to the measured shifts of 16 sites. In our tests that line put InSb itself at +0.47 mm/s, and not at zero. How well it ranks similar crystals hasn't been tested.", "Spin–orbit coupling is left out, which can move the gradients at and beside Pb and Sb. In our tests it moved some heavy elements' by next to nothing, and Bi's in Bi₂Se₃ by over half."], "caution": "The crystal's structure or ground state is in some doubt; see the notes after the results.", "structure": {"cell": {"a": 13.461, "b": 11.715, "c": 17.167, "beta": 94.89}, "sites": [["Pb", "4e", 0, 0.1271, 0.25], ["Pb", "8f", 0.1912, 0.4271, 0.6675], ["Sb", "8f", 0.0883, 0.4487, 0.4194], ["Sb", "8f", 0.0934, 0.1803, 0.8433], ["Sb", "8f", 0.1296, 0.1344, 0.5056], ["Sb", "8f", 0.1383, 0.247, 0.0607], ["S", "4e", 0, 0.6833, 0.25], ["S", "8f", 0.028, 0.0819, 0.0839], ["S", "8f", 0.0315, 0.3647, 0.538], ["S", "8f", 0.0678, 0.3679, 0.1624], ["S", "8f", 0.1438, 0.0482, 0.7455], ["S", "8f", 0.1858, 0.2575, 0.3991], ["S", "8f", 0.2301, 0.3209, 0.8383], ["S", "8f", 0.235, 0.0265, 0.9653]], "relaxed_in": "r²SCAN+rVV10", "starting_structure": "a measured one from the Crystallography Open Database"}, "values": {"sites": {"Sb1": {"isomer_shift_mm_per_s": -5.9, "quadrupole_coupling_mm_per_s": 9.89, "Vzz_1e21_V_per_m2": -22.6, "asymmetry": 0.07, "Vzz_axis": "at 20° to its shortest bond (to S)"}, "Sb2": {"isomer_shift_mm_per_s": -4.01, "quadrupole_coupling_mm_per_s": 11.44, "Vzz_1e21_V_per_m2": -26.1, "asymmetry": 0.4, "Vzz_axis": "at 42° to its shortest bond (to S)"}, "Sb3": {"isomer_shift_mm_per_s": -5.74, "quadrupole_coupling_mm_per_s": 9.36, "Vzz_1e21_V_per_m2": -21.4, "asymmetry": 0.37, "Vzz_axis": "at 45° to its shortest bond (to S)"}, "Sb4": {"isomer_shift_mm_per_s": -4.89, "quadrupole_coupling_mm_per_s": 9.47, "Vzz_1e21_V_per_m2": -21.6, "asymmetry": 0.22, "Vzz_axis": "at 58° to its shortest bond (to S)"}}, "mean_isomer_shift_mm_per_s": -5.13}, "ground_state": {"method": "r²SCAN+rVV10", "program": "dft", "energy_above_hull_meV_per_atom": 0, "magnetic_order": "none"}, "notes_on_the_results": {"notes": ["By Löwdin's projections, Sb1's valence shell holds 1.86 s and 2.37 p electrons, of which the p orbital along the axis of Vzz holds 0.89 electrons, and the two across it 0.74 each on average; Sb2's valence shell holds 1.80 s and 2.47 p electrons, of which the p orbital along the axis of Vzz holds 0.99 electrons, and the two across it 0.74 each on average; Sb4's valence shell holds 1.82 s and 2.44 p electrons, of which the p orbital along the axis of Vzz holds 0.95 electrons, and the two across it 0.74 each on average. These counts move charge from anions to cations, so they compare only between sites with like neighbours, and to about 0.03 electron. In our tests such counts followed large changes of a gradient, but not always those of about 10%. In a few test crystals an s electron was worth about −19 mm/s of shift, and a p electron +1.", "The remaining notes are on the crystal's structure and ground state.", "Spin–orbit coupling narrows the gap in r²SCAN+rVV10 little, if at all. In our tests on such compounds of Pb, Bi or Po, that gap was typically 20 to 30% narrower than HSE06's, which may itself be too wide."]}, "run_times": {"this_property": ["r²SCAN+rVV10 single point with electric field gradients (52 atoms, 36 k-points): 1.9 min on 16 vCPUs (Intel Xeon).", "r²SCAN+rVV10 single point (52 atoms, 36 k-points): 65 s on 16 vCPUs (AMD EPYC).", "Together these used 48 vCPU-minutes."]}}